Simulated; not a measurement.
{"series": "A free film of a compound in the phase polar orthorhombic (Pca2₁) with (100) faces, 8 layers of cations thick, at its crystal's own lattice, bare", "what_changes": "the compound", "about": "These values are gathered from the members' own records, and the series may have further members that aren't given here. A pair of members is compared in the methods that have both. The methods disagree on it if two put it in opposite orders, each by more than any stated margin, and it's otherwise too close to tell if one is within that margin. Signs are counted likewise. A percentage is null where the mean size is within the margin. Agreement between methods doesn't show that they're right.", "quantities": [{"quantity": "the mean surface energy of its two faces, in J/m²", "methods_and_checks": ["Single points, in VASP unless another code is named, on r²SCAN+rVV10 structures that the learned potential PET-MAD searched, at 0 K with static nuclei. One-shot HSE06 is HSE06's energy and levels on r²SCAN+rVV10's orbitals, without self-consistency. r²SCAN+rVV10's bare surface energies, as means over Wulff shapes, against 17 measured on oxides, nearly all by calorimetry on powders: 28% off on average (our mark is 25%), and 7 are too large in size; the changes between them are 79% off (mark 50%), and 37 of 49 go the right way. This missed our marks. The measurements disagree too: monoclinic ZrO2 has 3.45 J/m² by its heat of solution (Radha et al., 2009), and 1.93 by that of adsorbing water (Drazin and Castro, 2015). r²SCAN+rVV10's shifts of the outer atoms, against 18 from diffraction on TiO2, Al2O3, MgO and ZnO: 64% off on average (our mark is 40%), and 12 are too large in size; 16 of 18 have the right sign. This missed our marks. A search with twice the effort, from another seed, found a lower form, by over 0.02 J/m², in 0 of 40 bare films that keep their phase. The largest gain was 0.00 J/m², or 0% of their mean surface energy. The records give the forms so found, but a film with no such start may have missed as much."], "members": [{"member": "HfO2", "r²SCAN+rVV10": 1.994, "r²SCAN": 1.709, "PBEsol": 1.638, "LDA": 1.915, "one-shot HSE06": 1.539, "HSE06": 1.533}, {"member": "ZrO2", "r²SCAN+rVV10": 1.774, "r²SCAN": 1.512, "PBEsol": 1.463, "LDA": 1.745, "one-shot HSE06": 1.379, "HSE06": 1.379}, {"member": "Hf0.5Zr0.5O2", "r²SCAN+rVV10": 1.882, "r²SCAN": 1.609, "PBEsol": 1.55, "LDA": 1.829, "one-shot HSE06": 1.458, "HSE06": 1.455, "PBEsol in Quantum ESPRESSO": 1.54}], "agreement": {"margin": 0.02, "all methods": {"on_each_member's_sign": {"agree": 3, "disagree": 0}, "on_each_pair's_order": {"agree": 3, "disagree": 0}}, "r²SCAN against r²SCAN+rVV10": {"on_each_member's_sign": {"agree": 3, "disagree": 0}, "on_each_pair's_order": {"agree": 3, "disagree": 0}, "mean_difference": -0.273, "mean_absolute_difference_as_percent_of_the_mean_size": 14.5, "mean_absolute_difference_in_changes_between_members_as_percent_of_their_mean_size": 10.5}, "PBEsol against r²SCAN+rVV10": {"on_each_member's_sign": {"agree": 3, "disagree": 0}, "on_each_pair's_order": {"agree": 3, "disagree": 0}, "mean_difference": -0.333, "mean_absolute_difference_as_percent_of_the_mean_size": 17.7, "mean_absolute_difference_in_changes_between_members_as_percent_of_their_mean_size": 20.5}, "LDA against r²SCAN+rVV10": {"on_each_member's_sign": {"agree": 3, "disagree": 0}, "on_each_pair's_order": {"agree": 3, "disagree": 0}, "mean_difference": -0.0537, "mean_absolute_difference_as_percent_of_the_mean_size": 2.8, "mean_absolute_difference_in_changes_between_members_as_percent_of_their_mean_size": 22.7}, "one-shot HSE06 against r²SCAN+rVV10": {"on_each_member's_sign": {"agree": 3, "disagree": 0}, "on_each_pair's_order": {"agree": 3, "disagree": 0}, "mean_difference": -0.425, "mean_absolute_difference_as_percent_of_the_mean_size": 22.5, "mean_absolute_difference_in_changes_between_members_as_percent_of_their_mean_size": 27.3}, "HSE06 against r²SCAN+rVV10": {"on_each_member's_sign": {"agree": 3, "disagree": 0}, "on_each_pair's_order": {"agree": 3, "disagree": 0}, "mean_difference": -0.428, "mean_absolute_difference_as_percent_of_the_mean_size": 22.7, "mean_absolute_difference_in_changes_between_members_as_percent_of_their_mean_size": 30.0}}}, {"quantity": "the film's energy over the compound's usual crystal, in meV per cation", "methods_and_checks": ["Single points, in VASP unless another code is named, on r²SCAN+rVV10 structures that the learned potential PET-MAD searched, at 0 K with static nuclei. One-shot HSE06 is HSE06's energy and levels on r²SCAN+rVV10's orbitals, without self-consistency. r²SCAN+rVV10's bare surface energies, as means over Wulff shapes, against 17 measured on oxides, nearly all by calorimetry on powders: 28% off on average (our mark is 25%), and 7 are too large in size; the changes between them are 79% off (mark 50%), and 37 of 49 go the right way. This missed our marks. The measurements disagree too: monoclinic ZrO2 has 3.45 J/m² by its heat of solution (Radha et al., 2009), and 1.93 by that of adsorbing water (Drazin and Castro, 2015). r²SCAN+rVV10's shifts of the outer atoms, against 18 from diffraction on TiO2, Al2O3, MgO and ZnO: 64% off on average (our mark is 40%), and 12 are too large in size; 16 of 18 have the right sign. This missed our marks. A search with twice the effort, from another seed, found a lower form, by over 0.02 J/m², in 0 of 40 bare films that keep their phase. The largest gain was 0.00 J/m², or 0% of their mean surface energy. The records give the forms so found, but a film with no such start may have missed as much."], "members": [{"member": "HfO2", "r²SCAN+rVV10": 437.8, "r²SCAN": 398.5, "PBEsol": 382.8, "LDA": 426.1, "one-shot HSE06": 375.3, "HSE06": 374.6}, {"member": "ZrO2", "r²SCAN+rVV10": 391.0, "r²SCAN": 353.5, "PBEsol": 346.1, "LDA": 390.5, "one-shot HSE06": 339.2, "HSE06": 339.7}, {"member": "Hf0.5Zr0.5O2", "r²SCAN+rVV10": 413.2, "r²SCAN": 374.8, "PBEsol": 363.6, "LDA": 407.2, "one-shot HSE06": 356.2, "HSE06": 356.0}], "agreement": {"margin": 3.0, "all methods": {"on_each_member's_sign": {"agree": 3, "disagree": 0}, "on_each_pair's_order": {"agree": 3, "disagree": 0}}, "r²SCAN against r²SCAN+rVV10": {"on_each_member's_sign": {"agree": 3, "disagree": 0}, "on_each_pair's_order": {"agree": 3, "disagree": 0}, "mean_difference": -38.4, "mean_absolute_difference_as_percent_of_the_mean_size": 9.3, "mean_absolute_difference_in_changes_between_members_as_percent_of_their_mean_size": 3.8}, "PBEsol against r²SCAN+rVV10": {"on_each_member's_sign": {"agree": 3, "disagree": 0}, "on_each_pair's_order": {"agree": 3, "disagree": 0}, "mean_difference": -49.8, "mean_absolute_difference_as_percent_of_the_mean_size": 12.0, "mean_absolute_difference_in_changes_between_members_as_percent_of_their_mean_size": 21.6}, "LDA against r²SCAN+rVV10": {"on_each_member's_sign": {"agree": 3, "disagree": 0}, "on_each_pair's_order": {"agree": 3, "disagree": 0}, "mean_difference": -6.07, "mean_absolute_difference_as_percent_of_the_mean_size": 1.5, "mean_absolute_difference_in_changes_between_members_as_percent_of_their_mean_size": 23.9}, "one-shot HSE06 against r²SCAN+rVV10": {"on_each_member's_sign": {"agree": 3, "disagree": 0}, "on_each_pair's_order": {"agree": 3, "disagree": 0}, "mean_difference": -57.1, "mean_absolute_difference_as_percent_of_the_mean_size": 13.8, "mean_absolute_difference_in_changes_between_members_as_percent_of_their_mean_size": 22.9}, "HSE06 against r²SCAN+rVV10": {"on_each_member's_sign": {"agree": 3, "disagree": 0}, "on_each_pair's_order": {"agree": 3, "disagree": 0}, "mean_difference": -57.2, "mean_absolute_difference_as_percent_of_the_mean_size": 13.8, "mean_absolute_difference_in_changes_between_members_as_percent_of_their_mean_size": 25.4}}}, {"quantity": "the film's gap, in eV", "methods_and_checks": ["Single points, in VASP unless another code is named, on r²SCAN+rVV10 structures that the learned potential PET-MAD searched, at 0 K with static nuclei. One-shot HSE06 is HSE06's energy and levels on r²SCAN+rVV10's orbitals, without self-consistency. The crystals' ionisation energies in HSE06, one-shot or self-consistent, against 9 from photoemission on oxides and GaN: 7% off on average (our mark is 10%), and 3 are too large in size; the changes between them are 71% off (mark 50%), and 24 of 27 go the right way. This missed our marks. A search with twice the effort, from another seed, found a lower form, by over 0.02 J/m², in 0 of 40 bare films that keep their phase. The largest gain was 0.00 J/m², or 0% of their mean surface energy. The records give the forms so found, but a film with no such start may have missed as much. One-shot gaps are wider than self-consistent ones by 10% in TiO2, 32% in CeO2, and within 5% of them in our other compounds that had both."], "members": [{"member": "HfO2", "r²SCAN+rVV10": 4.29, "one-shot HSE06": 5.53, "HSE06": 5.41}, {"member": "ZrO2", "r²SCAN+rVV10": 4.01, "one-shot HSE06": 5.22, "HSE06": 5.11}, {"member": "Hf0.5Zr0.5O2", "r²SCAN+rVV10": 3.79, "one-shot HSE06": 5.02, "HSE06": 4.9}], "agreement": {"margin": 0.05, "all methods": {"on_each_member's_sign": {"agree": 3, "disagree": 0}, "on_each_pair's_order": {"agree": 3, "disagree": 0}}, "one-shot HSE06 against r²SCAN+rVV10": {"on_each_member's_sign": {"agree": 3, "disagree": 0}, "on_each_pair's_order": {"agree": 3, "disagree": 0}, "mean_difference": 1.23, "mean_absolute_difference_as_percent_of_the_mean_size": 30.4, "mean_absolute_difference_in_changes_between_members_as_percent_of_their_mean_size": 6.0}, "HSE06 against r²SCAN+rVV10": {"on_each_member's_sign": {"agree": 3, "disagree": 0}, "on_each_pair's_order": {"agree": 3, "disagree": 0}, "mean_difference": 1.11, "mean_absolute_difference_as_percent_of_the_mean_size": 27.5, "mean_absolute_difference_in_changes_between_members_as_percent_of_their_mean_size": 4.0}}}, {"quantity": "the crystal's ionisation energy through the film's faces, as their mean, in eV", "methods_and_checks": ["Single points, in VASP unless another code is named, on r²SCAN+rVV10 structures that the learned potential PET-MAD searched, at 0 K with static nuclei. One-shot HSE06 is HSE06's energy and levels on r²SCAN+rVV10's orbitals, without self-consistency. The crystals' ionisation energies in HSE06, one-shot or self-consistent, against 9 from photoemission on oxides and GaN: 7% off on average (our mark is 10%), and 3 are too large in size; the changes between them are 71% off (mark 50%), and 24 of 27 go the right way. This missed our marks. A search with twice the effort, from another seed, found a lower form, by over 0.02 J/m², in 0 of 40 bare films that keep their phase. The largest gain was 0.00 J/m², or 0% of their mean surface energy. The records give the forms so found, but a film with no such start may have missed as much. One-shot gaps are wider than self-consistent ones by 10% in TiO2, 32% in CeO2, and within 5% of them in our other compounds that had both."], "members": [{"member": "HfO2", "r²SCAN+rVV10": 8.04, "one-shot HSE06": 8.79, "HSE06": 8.79}, {"member": "ZrO2", "r²SCAN+rVV10": 7.79, "one-shot HSE06": 8.54, "HSE06": 8.55}, {"member": "Hf0.5Zr0.5O2", "r²SCAN+rVV10": 7.9, "one-shot HSE06": 8.65, "HSE06": 8.65}], "agreement": {"margin": 0.05, "all methods": {"on_each_member's_sign": {"agree": 3, "disagree": 0}, "on_each_pair's_order": {"agree": 3, "disagree": 0}}, "one-shot HSE06 against r²SCAN+rVV10": {"on_each_member's_sign": {"agree": 3, "disagree": 0}, "on_each_pair's_order": {"agree": 3, "disagree": 0}, "mean_difference": 0.75, "mean_absolute_difference_as_percent_of_the_mean_size": 9.5, "mean_absolute_difference_in_changes_between_members_as_percent_of_their_mean_size": 0.0}, "HSE06 against r²SCAN+rVV10": {"on_each_member's_sign": {"agree": 3, "disagree": 0}, "on_each_pair's_order": {"agree": 3, "disagree": 0}, "mean_difference": 0.753, "mean_absolute_difference_as_percent_of_the_mean_size": 9.5, "mean_absolute_difference_in_changes_between_members_as_percent_of_their_mean_size": 4.0}}}, {"quantity": "the mean surface stress, in N/m", "methods_and_checks": ["Single points, in VASP unless another code is named, on r²SCAN+rVV10 structures that the learned potential PET-MAD searched, at 0 K with static nuclei. One-shot HSE06 is HSE06's energy and levels on r²SCAN+rVV10's orbitals, without self-consistency. It hasn't been checked against measurements. A search with twice the effort, from another seed, found a lower form, by over 0.02 J/m², in 0 of 40 bare films that keep their phase. The largest gain was 0.00 J/m², or 0% of their mean surface energy. The records give the forms so found, but a film with no such start may have missed as much."], "members": [{"member": "HfO2", "r²SCAN+rVV10": 1.24}, {"member": "ZrO2", "r²SCAN+rVV10": 0.86}, {"member": "Hf0.5Zr0.5O2", "r²SCAN+rVV10": 1.06}]}, {"quantity": "the polar shift in the film's middle, as a percentage of the crystal's", "methods_and_checks": ["Single points, in VASP unless another code is named, on r²SCAN+rVV10 structures that the learned potential PET-MAD searched, at 0 K with static nuclei. One-shot HSE06 is HSE06's energy and levels on r²SCAN+rVV10's orbitals, without self-consistency. It hasn't been checked against measurements. A search with twice the effort, from another seed, found a lower form, by over 0.02 J/m², in 0 of 40 bare films that keep their phase. The largest gain was 0.00 J/m², or 0% of their mean surface energy. The records give the forms so found, but a film with no such start may have missed as much."], "members": [{"member": "HfO2", "r²SCAN+rVV10": 93.0}, {"member": "ZrO2", "r²SCAN+rVV10": 89.0}, {"member": "Hf0.5Zr0.5O2", "r²SCAN+rVV10": 91.0}]}]}